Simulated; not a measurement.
{"material": "amorphous SiO₂/largely crystalline HfO₂ with an oxide layer of 75% Tb and 25% Ca", "family": "dipole layers between amorphous silica and largely crystalline hafnia", "design": {"dopant": "Tb", "codopant": "Ca", "share": 25}, "added_cations_1e14_per_cm2": {"Ca": 1.81, "Tb": 5.44}, "method": "Learned potentials made this structure. NEP89 quenched the two films, and PET-MAD relaxed them, and then, with every mass set to 25 u, melted the middle of the stack at 5000 K, held it at 3200 K for 4.5 ps, cooled it to 1400 K in 9 ps and then to 100 K, and relaxed it. r²SCAN in our DFT code at 500 eV (PAW, Γ point, dipole correction) then relaxed it for up to 12 steps, towards 0.12 eV/Å. Atoms tagged 0 stayed where the potentials put them, and those tagged 2 moved as one body. The undoped stacks' and crystalline oxides' values were calculated beforehand in our DFT code, with the same PAW files. A threshold shift is the vacuum step of a blank, which is the same stack with a layer of HfO₂, less this stack's. The learned potential is poor for open 4f shells, so it melted Y in place of Tb, and only the DFT relaxation tells the two apart. There Tb is trivalent, with its 4f electrons held in the core, so their levels are left out of the gap.", "check_against_measurements": "This method missed its check: for six elements, differences between mean shifts were 0.32 V off, where 0.25 was allowed and predicting no change gives 0.44. That supports a large change's direction, and not its size. The other quantities are unchecked. No measured shift was compared for Ca. No measured shift was compared for Tb.", "limits": "There is no silicon channel, gate metal or fixed charge, and the layer was put at the interface by hand. The potentials have no explicit long-range electrostatics. PET-MAD's energies favour large dipoles more than r²SCAN's do, so it probably exaggerates differences between layers. The slab's free faces can set its gap. The melt's height is fixed by an assumed volume for each oxide, which the added thickness mostly repeats.", "note": "This is one small glass. Its step scatters from glass to glass by 0.6 to 1.2 V, depending on the layer, so only the mean of many is a prediction. A state's shares are as our DFT code divides it among the atoms, and another division would give other shares.", "caution": "Some of these results are doubtful; see the notes after them.", "zero_of_the_shifts": "The blank only adds HfO₂ to HfO₂, which should shift nothing, yet its vacuum step lies 0.26 ± 0.05 V from that of the stack with no layer, for an unknown cause. So the zero of these shifts is unsure by about that much, and those from the blank were mostly more negative than the measured ones.", "threshold_shift_of_all_cells_V": {"mean": -0.544, "standard_error": 0.074, "cells": 127, "mean_from_the_stack_with_no_layer": -0.282}, "r2SCAN": {"vacuum_step_hafnia_less_silica_eV": -0.68, "slab_gap_eV": 4.159, "highest_filled_state_shares": {"O": 0.96, "Si": 0.0, "Hf": 0.04, "Ca": 0.0, "Tb": 0.0}, "lowest_empty_state_shares": {"O": 0.49, "Si": 0.0, "Hf": 0.46, "Ca": 0.01, "Tb": 0.04}, "threshold_shift_V": -0.374, "largest_force_left_eV_per_angstrom": 0.106, "dopants": {"Ca": {"effective_coordination_number": 4.92, "oxygen_bond_angstrom": 2.315, "share_of_its_oxygens_on_Si": 0.33, "share_of_its_oxygens_on_Hf": 0.67}, "Tb": {"effective_coordination_number": 5.46, "oxygen_bond_angstrom": 2.309, "share_of_its_oxygens_on_Si": 0.44, "share_of_its_oxygens_on_Hf": 0.7}}, "Si_O_Si_bridges": 42, "oxygens_on_one_Si": 12, "O_O_bonds": 0}, "structure_from_the_learned_potentials": {"cell_angstrom": [10.5, 10.5, 29.0], "elements": "O Si O O O Si Si Si Si O O Si O O Si O O Si O O O Si O O O O O Si Si Si O O O O O Si O Si O Si O O O Si Si O O O Si Si O O Si O Si O O O O O O Si O O Si O O O O O O Si Hf O O Hf O Hf O Hf O O Hf O Hf O O O O O Hf Hf Hf O O Hf O O O Hf O Hf O Hf O O O O Hf Hf Hf Hf O Hf O O O Hf O O O O O Hf O Hf O O O O Hf O O O O Hf O O O O O Hf O O O Ca O O O O O Tb Tb Ca Tb O Tb O Tb O Tb O O", "tags": "0001011010000111101011011110001101000101110000011001111010000110010101112222112111222211111122212211222211112211122221122121221111122111212222111111111111111111111", "positions_angstrom": [[9.705, 2.914, 5.353], [5.353, 4.503, 6.764], [2.316, 9.972, 5.877], [6.291, 4.104, 10.842], [0.91, 6.389, 7.693], [7.862, 9.79, 13.666], [7.015, 10.126, 10.676], [0.956, 6.766, 6.094], [1.926, 8.402, 11.112], [6.154, 0.969, 7.959], [7.594, 1.298, 5.791], [10.492, 2.656, 8.503], [0.578, 3.699, 7.408], [7.657, 6.461, 13.542], [5.356, 4.015, 12.149], [1.481, 7.302, 10.022], [1.758, 9.831, 10.371], [9.18, 1.547, 6.129], [7.632, 1.114, 10.513], [6.654, 5.392, 6.384], [1.501, 5.148, 12.483], [3.64, 1.823, 11.288], [1.204, 1.643, 8.881], [2.401, 2.882, 11.373], [0.393, 1.335, 14.347], [3.316, 0.457, 12.025], [8.907, 6.794, 10.702], [7.882, 5.614, 7.39], [3.874, 9.891, 6.414], [2.011, 6.292, 8.879], [1.109, 8.055, 12.511], [6.364, 6.486, 9.897], [5.508, 2.968, 6.246], [6.03, 4.122, 13.593], [10.183, 0.298, 5.78], [0.75, 9.684, 6.343], [4.953, 0.424, 5.711], [7.788, 7.313, 9.68], [9.308, 1.839, 7.728], [2.452, 4.503, 11.329], [9.957, 0.303, 10.159], [3.989, 4.962, 11.888], [0.666, 5.363, 5.271], [6.073, 1.426, 6.393], [3.725, 6.947, 6.576], [9.153, 5.271, 6.545], [5.13, 4.514, 8.385], [2.228, 4.925, 9.762], [9.176, 1.619, 10.702], [10.303, 4.247, 6.086], [4.221, 5.457, 6.119], [9.721, 2.954, 9.914], [0.828, 0.101, 9.313], [6.856, 9.811, 12.298], [6.318, 4.91, 9.46], [3.804, 10.355, 7.978], [9.415, 1.934, 12.245], [2.442, 7.147, 5.64], [4.506, 8.368, 6.339], [0.769, 9.697, 7.976], [0.193, 8.203, 5.877], [6.492, 7.327, 14.224], [6.447, 3.164, 16.023], [7.91, 7.113, 8.04], [4.909, 0.551, 8.928], [3.446, 8.18, 11.6], [7.689, 4.542, 8.611], [4.134, 1.731, 9.736], [3.37, 6.848, 8.173], [4.893, 2.446, 12.146], [7.709, 8.925, 9.898], [9.428, 1.84, 13.868], [0.911, 6.529, 23.291], [0.903, 2.526, 21.722], [0.911, 5.052, 21.907], [4.409, 1.275, 23.303], [4.37, 1.591, 16.453], [4.437, 9.566, 12.86], [2.661, 5.378, 23.723], [1.071, 9.625, 18.599], [0.976, 1.287, 18.614], [2.824, 10.214, 17.638], [6.158, 3.938, 22.196], [6.161, 0.126, 23.729], [0.907, 1.272, 23.302], [7.907, 10.305, 21.908], [8.198, 3.269, 18.392], [2.549, 5.078, 20.011], [9.277, 6.606, 19.385], [7.967, 8.257, 17.644], [6.172, 7.095, 17.55], [4.352, 9.801, 19.326], [7.909, 6.528, 23.293], [4.406, 7.775, 21.715], [0.909, 10.307, 21.901], [9.801, 7.107, 17.247], [2.658, 2.568, 23.677], [7.904, 2.528, 21.717], [3.944, 3.682, 18.244], [5.107, 2.384, 14.674], [6.162, 7.818, 23.67], [7.908, 1.276, 23.301], [4.41, 10.303, 21.914], [2.659, 3.936, 22.201], [6.254, 6.352, 19.42], [5.178, 0.43, 14.148], [6.135, 3.913, 19.977], [8.191, 0.787, 14.233], [6.159, 9.19, 22.198], [9.658, 9.192, 22.187], [7.922, 9.424, 19.24], [2.544, 5.062, 17.168], [0.71, 5.47, 17.835], [4.41, 6.522, 23.298], [2.653, 7.821, 23.668], [9.651, 2.572, 23.679], [7.905, 7.778, 21.708], [4.534, 5.149, 19.583], [1.044, 7.655, 18.852], [9.66, 5.383, 23.721], [4.408, 5.052, 21.908], [9.81, 4.182, 20.13], [9.659, 7.823, 23.658], [2.884, 1.836, 17.829], [4.406, 2.524, 21.718], [2.658, 9.189, 22.193], [0.163, 8.966, 16.832], [2.392, 5.624, 15.292], [9.787, 9.794, 19.871], [6.147, 9.298, 20.136], [0.681, 6.011, 19.881], [9.66, 0.128, 23.719], [6.159, 5.376, 23.721], [1.907, 3.207, 16.653], [5.174, 7.558, 13.333], [7.979, 5.014, 19.351], [2.654, 0.126, 23.722], [7.712, 0.732, 18.623], [7.908, 5.055, 21.905], [0.911, 7.777, 21.704], [6.156, 2.569, 23.672], [9.657, 3.94, 22.202], [5.257, 8.88, 17.735], [2.59, 9.364, 20.079], [4.19, 6.21, 17.848], [4.348, 9.869, 15.982], [6.975, 8.854, 14.675], [6.072, 6.547, 15.585], [3.117, 8.961, 14.269], [9.24, 9.039, 13.344], [3.37, 3.088, 14.262], [9.542, 1.963, 19.455], [1.381, 3.519, 14.519], [0.75, 9.575, 14.542], [6.189, 2.38, 18.071], [9.68, 6.396, 15.418], [7.797, 4.796, 15.273], [9.31, 3.354, 14.443], [3.033, 6.753, 13.475], [7.833, 5.687, 17.392], [9.637, 6.939, 12.689], [4.465, 1.218, 19.104], [5.476, 10.132, 10.157]]}, "structure_after_r2SCAN": {"cell_angstrom": [10.5, 10.5, 29.0], "elements": "O Si O O O Si Si Si Si O O Si O O Si O O Si O O O Si O O O O O Si Si Si O O O O O Si O Si O Si O O O Si Si O O O Si Si O O Si O Si O O O O O O Si O O Si O O O O O O Si Hf O O Hf O Hf O Hf O O Hf O Hf O O O O O Hf Hf Hf O O Hf O O O Hf O Hf O Hf O O O O Hf Hf Hf Hf O Hf O O O Hf O O O O O Hf O Hf O O O O Hf O O O O Hf O O O O O Hf O O O Ca O O O O O Tb Tb Ca Tb O Tb O Tb O Tb O O", "tags": "0001011010000111101011011110001101000101110000011001111010000110010101112222112111222211111122212211222211112211122221122121221111122111212222111111111111111111111", "positions_angstrom": [[9.705, 2.914, 5.353], [5.353, 4.503, 6.764], [2.316, 9.972, 5.877], [6.316, 4.099, 10.803], [0.91, 6.389, 7.693], [7.968, 9.745, 13.596], [7.069, 10.153, 10.612], [0.956, 6.766, 6.094], [1.969, 8.407, 11.062], [6.154, 0.969, 7.959], [7.594, 1.298, 5.791], [10.492, 2.656, 8.503], [0.578, 3.699, 7.408], [7.714, 6.408, 13.41], [5.337, 4.029, 12.067], [1.468, 7.3, 10.009], [1.74, 9.839, 10.355], [9.18, 1.547, 6.129], [7.628, 1.159, 10.436], [6.654, 5.392, 6.384], [1.491, 5.16, 12.428], [3.615, 1.821, 11.244], [1.204, 1.643, 8.881], [2.376, 2.876, 11.327], [0.48, 1.323, 14.249], [3.319, 0.45, 11.966], [8.931, 6.843, 10.687], [7.882, 5.614, 7.39], [3.874, 9.891, 6.414], [2.011, 6.292, 8.879], [1.227, 8.057, 12.488], [6.379, 6.5, 9.891], [5.508, 2.968, 6.246], [6.011, 4.161, 13.498], [10.183, 0.298, 5.78], [0.75, 9.684, 6.343], [4.953, 0.424, 5.711], [7.807, 7.332, 9.674], [9.308, 1.839, 7.728], [2.431, 4.493, 11.284], [9.938, 0.317, 10.136], [3.976, 4.961, 11.786], [0.666, 5.363, 5.271], [6.073, 1.426, 6.393], [3.725, 6.947, 6.576], [9.153, 5.271, 6.545], [5.13, 4.514, 8.385], [2.196, 4.908, 9.721], [9.168, 1.642, 10.672], [10.303, 4.247, 6.086], [4.221, 5.457, 6.119], [9.731, 2.981, 9.905], [0.815, 0.106, 9.306], [6.991, 9.805, 12.217], [6.323, 4.931, 9.445], [3.804, 10.355, 7.978], [9.394, 1.921, 12.214], [2.442, 7.147, 5.64], [4.506, 8.368, 6.339], [0.769, 9.697, 7.976], [0.193, 8.203, 5.877], [6.542, 7.29, 14.04], [6.492, 3.122, 15.834], [7.91, 7.113, 8.04], [4.909, 0.551, 8.928], [3.511, 8.195, 11.436], [7.689, 4.542, 8.611], [4.117, 1.74, 9.692], [3.37, 6.848, 8.173], [4.891, 2.456, 12.06], [7.704, 8.956, 9.791], [9.496, 1.794, 13.831], [1.038, 6.497, 23.021], [1.029, 2.495, 21.453], [1.037, 5.02, 21.637], [4.535, 1.243, 23.033], [4.433, 1.564, 16.263], [4.556, 9.558, 12.661], [2.787, 5.346, 23.453], [1.194, 9.59, 18.358], [1.087, 1.239, 18.406], [2.937, 10.188, 17.418], [6.285, 3.906, 21.927], [6.287, 0.094, 23.46], [1.034, 1.24, 23.033], [8.033, 10.273, 21.639], [8.324, 3.268, 18.107], [2.649, 5.118, 19.657], [9.382, 6.612, 19.122], [8.09, 8.248, 17.396], [6.281, 7.089, 17.318], [4.47, 9.759, 19.1], [8.036, 6.496, 23.024], [4.532, 7.744, 21.446], [1.035, 10.275, 21.632], [9.933, 7.09, 16.983], [2.784, 2.536, 23.408], [8.031, 2.496, 21.448], [4.085, 3.649, 18.061], [5.115, 2.37, 14.509], [6.288, 7.786, 23.401], [8.035, 1.244, 23.032], [4.536, 10.271, 21.644], [2.785, 3.904, 21.932], [6.395, 6.332, 19.175], [5.268, 0.434, 13.949], [6.281, 3.892, 19.728], [8.287, 0.722, 14.216], [6.285, 9.158, 21.929], [9.784, 9.16, 21.918], [8.054, 9.386, 19.0], [2.633, 5.054, 17.074], [0.739, 5.436, 17.597], [4.536, 6.491, 23.028], [2.779, 7.789, 23.398], [9.778, 2.54, 23.409], [8.031, 7.746, 21.438], [4.678, 5.14, 19.353], [1.178, 7.61, 18.546], [9.786, 5.351, 23.451], [4.535, 5.02, 21.638], [9.926, 4.175, 19.87], [9.786, 7.791, 23.388], [2.994, 1.812, 17.662], [4.532, 2.492, 21.448], [2.784, 9.157, 21.924], [0.271, 8.957, 16.59], [2.493, 5.626, 15.204], [9.918, 9.728, 19.63], [6.274, 9.272, 19.878], [0.764, 6.017, 19.644], [9.787, 0.096, 23.449], [6.286, 5.344, 23.452], [1.992, 3.21, 16.549], [5.278, 7.543, 13.088], [8.106, 5.0, 19.083], [2.781, 0.094, 23.452], [7.851, 0.708, 18.417], [8.035, 5.023, 21.636], [1.038, 7.745, 21.435], [6.282, 2.537, 23.402], [9.784, 3.908, 21.932], [5.38, 8.863, 17.503], [2.702, 9.306, 19.829], [4.326, 6.201, 17.641], [4.464, 9.86, 15.782], [7.029, 8.801, 14.548], [6.048, 6.519, 15.377], [3.272, 8.94, 14.108], [9.344, 8.998, 13.278], [3.366, 3.067, 14.126], [9.65, 1.936, 19.216], [1.382, 3.59, 14.456], [0.891, 9.588, 14.387], [6.298, 2.338, 17.882], [9.868, 6.385, 15.126], [7.813, 4.732, 15.097], [9.376, 3.303, 14.405], [3.13, 6.769, 13.4], [7.952, 5.708, 17.126], [9.776, 6.857, 12.702], [4.571, 1.171, 18.912], [5.487, 10.161, 10.187]]}, "notes_on_the_results": {"known_limit": "Where our DFT code holds a lanthanide's 4f shell in the core, it uses pslibrary's PAW files with an added f projector. That projector was set by agreement with VASP, so a repeat in VASP isn't wholly independent. "}, "run_times": ["melt and quench of 2 cells with the learned potential PET-MAD, 64 runs (163 atoms): 2,043 to 5,479 s each on 4 vCPUs (AMD EPYC, Intel Xeon).", "r²SCAN relaxation in our DFT code, 127 runs (163 atoms): 131 to 1,026 s each on 16 vCPUs (AMD EPYC, Intel Xeon).", "HSE06 single point in our DFT code, 4 runs (163 atoms): 568 to 912 s each on 16 vCPUs (AMD EPYC, Intel Xeon)."]}